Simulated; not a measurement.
{"material": "amorphous Hf₀.₉Ca₀.₁O₁.₁₆N₀.₅ on 4H-SiC", "family": "amorphous insulators on GaN and silicon carbide", "design": {"channel": "4H-SiC", "host": "Hf", "guest": "Ca", "share": 0.1, "nitrogen": 0.3}, "what": "one cell of amorphous Hf₀.₉Ca₀.₁O₁.₁₆N₀.₅", "formula": "Ca4Hf36N20O46", "method": "Quenched from the melt with the learned potential PET-MAD, which also gave the vibrations, and relaxed with its cell in r²SCAN (our DFT code). The gap with vibrations is from one snapshot, so its difference from the gap at rest is noisy. A gap is at Γ. It passes over one filled level for every 20 anions, and up to as many empty ones that are spread over fewer than ten atoms. The optical permittivity is from r²SCAN in VASP.", "check_against_measurements": {"summary": "Barriers for holes were compared with 18 photoemission values from three groups, mostly of simple oxides on GaN. A change of insulator within one group's values was 0.63 eV off, against 1.03 eV for predicting no change, but among the metal oxides alone it was hardly better than predicting no change. Barriers for electrons failed the same check (1.6 eV off, no better than no change), and oxynitrides, the interface's own dipole and the other properties are unchecked.", "properties": {"barrier for holes": {"bar": "missed, with an error in a change of 0.63 eV, where 0.5 was allowed and predicting no change gives 1.03", "least_change_taken_as_resolved": "0.65 eV"}}, "failed": {"barrier for electrons": "an error in a change of 1.63 eV, against a bar of 0.50 and 1.60 for predicting no change"}}, "known_limit": "Against 12 measured cases on GaN and SiC, ten of this method's conduction edges were within about 0.8 eV, as often high as low. MgO's was about 3 eV too low, and that of an oxide of Al and Ti 1.5 eV too high. So a change in the barrier for electrons between insulators was no better than predicting none.", "caveats": ["By our own rule, a cell is partly crystallised if its cations' strongest Bragg peak is over half a perfect crystal's. Glassy ones have 0.15 to 0.4 of it, and some lie between.", "The hybrid's gaps of these glasses can miss those of real films by about 2 eV either way. Silica's is 9.9 eV against a measured 8.9 (Afanas'ev and Stesmans, 2000), and MgO's barriers on GaN are 2.3 eV for holes and 0.1 for electrons, against a measured 1.2 and 2.8 (Supardan and colleagues, 2019)."], "quench_ps": 13.8, "partly_crystallised": false, "density_g_cm3": 8.992, "optical_permittivity_zz": 4.922, "gap_ev": {"r2scan": 3.296, "hse06": 4.09, "dielectric_dependent_pbe0": 4.468, "dielectric_dependent_pbe0_with_vibrations": 4.162}, "cations": {"Ca": {"anions_around": 6.5, "median_bond_angstrom": 2.434}, "Hf": {"anions_around": 6.056, "median_bond_angstrom": 2.131}}, "largest_force_left_ev_angstrom": 0.051, "structure_from_learned_potential": {"lattice_angstrom": [[11.245, 0.0, 0.0], [0.0, 11.245, 0.0], [0.0, 0.0, 11.245]], "sites_fractional": [["O", 0.5358, 0.1153, 0.3523], ["Hf", 0.006, 0.239, 0.8892], ["O", 0.3924, 0.5717, 0.679], ["O", 0.6011, 0.4235, 0.6572], ["Hf", 0.4685, 0.2031, 0.512], ["Hf", 0.3093, 0.1623, 0.852], ["Hf", 0.9082, 0.2501, 0.2336], ["Hf", 0.6794, 0.0452, 0.1066], ["Hf", 0.2254, 0.8952, 0.5563], ["Hf", 0.7406, 0.479, 0.7637], ["O", 0.2268, 0.5805, 0.1101], ["N", 0.4096, 0.3952, 0.518], ["O", 0.8577, 0.43, 0.6165], ["O", 0.6083, 0.847, 0.391], ["O", 0.722, 0.5342, 0.3761], ["O", 0.9944, 0.4029, 0.1748], ["O", 0.4141, 0.3468, 0.8951], ["Hf", 0.6386, 0.5223, 0.2172], ["O", 0.0587, 0.2388, 0.7084], ["O", 0.1822, 0.2721, 0.9355], ["O", 0.1834, 0.0416, 0.8236], ["N", 0.5867, 0.2269, 0.0913], ["O", 0.12, 0.7098, 0.2948], ["Hf", 0.0968, 0.9438, 0.9506], ["O", 0.339, 0.1081, 0.0189], ["N", 0.069, 0.1772, 0.2569], ["O", 0.6866, 0.9017, 0.7494], ["O", 0.5864, 0.0838, 0.589], ["N", 0.871, 0.8008, 0.3045], ["N", 0.967, 0.6205, 0.0785], ["N", 0.7042, 0.4565, 0.9438], ["O", 0.6894, 0.0817, 0.9291], ["Hf", 0.4252, 0.3961, 0.7168], ["Hf", 0.7013, 0.7356, 0.67], ["Hf", 0.1662, 0.088, 0.3735], ["Hf", 0.3645, 0.6207, 0.2189], ["O", 0.9654, 0.8637, 0.8559], ["N", 0.2928, 0.3258, 0.1658], ["O", 0.9112, 0.0921, 0.8302], ["Hf", 0.1977, 0.177, 0.1192], ["O", 0.6084, 0.642, 0.5375], ["Hf", 0.6322, 0.2516, 0.2703], ["Hf", 0.4484, 0.3532, 0.0811], ["O", 0.2486, 0.876, 0.0276], ["N", 0.363, 0.7942, 0.27], ["O", 0.8458, 0.1062, 0.5603], ["O", 0.3292, 0.8908, 0.7106], ["Hf", 0.7854, 0.2639, 0.5797], ["Ca", 0.732, 0.0071, 0.4289], ["O", 0.8874, 0.3086, 0.4144], ["Hf", 0.4146, 0.935, 0.9989], ["Hf", 0.5723, 0.4717, 0.4742], ["Hf", 0.2463, 0.5376, 0.5512], ["N", 0.5046, 0.3886, 0.2849], ["O", 0.7889, 0.9082, 0.0405], ["Hf", 0.0046, 0.7593, 0.4358], ["Hf", 0.4337, 0.9722, 0.2918], ["O", 0.4651, 0.7681, 0.9202], ["Hf", 0.315, 0.3588, 0.3464], ["N", 0.1243, 0.9093, 0.391], ["N", 0.866, 0.2635, 0.0246], ["Hf", 0.9795, 0.4524, 0.4818], ["Hf", 0.3681, 0.7238, 0.7682], ["O", 0.3991, 0.9342, 0.4787], ["N", 0.8293, 0.762, 0.54], ["N", 0.5285, 0.955, 0.1346], ["Hf", 0.7102, 0.2643, 0.9439], ["Hf", 0.2016, 0.2596, 0.6004], ["O", 0.5116, 0.6163, 0.3429], ["O", 0.0763, 0.5999, 0.5635], ["Ca", 0.0023, 0.0381, 0.6632], ["O", 0.2979, 0.7206, 0.535], ["O", 0.2383, 0.416, 0.7011], ["Hf", 0.7392, 0.7168, 0.394], ["Hf", 0.0737, 0.5618, 0.2049], ["Hf", 0.1862, 0.858, 0.2194], ["Ca", 0.0187, 0.6964, 0.7406], ["Hf", 0.5058, 0.9694, 0.6913], ["Hf", 0.8772, 0.7716, 0.1295], ["N", 0.2727, 0.0326, 0.2323], ["N", 0.3766, 0.2108, 0.6802], ["N", 0.7681, 0.1221, 0.2483], ["O", 0.827, 0.6363, 0.7565], ["Hf", 0.5998, 0.6249, 0.9735], ["O", 0.2119, 0.6701, 0.8187], ["N", 0.487, 0.5399, 0.0875], ["Hf", 0.8749, 0.4624, 0.0411], ["N", 0.7171, 0.6539, 0.111], ["N", 0.3086, 0.1956, 0.43], ["O", 0.2804, 0.5409, 0.3578], ["O", 0.1687, 0.0735, 0.5639], ["Ca", 0.184, 0.4877, 0.9175], ["O", 0.9837, 0.4271, 0.8986], ["O", 0.7564, 0.2851, 0.7656], ["O", 0.0662, 0.8383, 0.6064], ["O", 0.753, 0.3851, 0.1997], ["Hf", 0.4667, 0.7561, 0.4617], ["O", 0.0603, 0.1021, 0.0174], ["O", 0.0362, 0.8696, 0.1095], ["Hf", 0.8078, 0.9597, 0.8692], ["O", 0.9625, 0.5756, 0.3618], ["O", 0.4579, 0.0312, 0.8501], ["O", 0.6427, 0.2936, 0.468], ["O", 0.6101, 0.619, 0.7917], ["O", 0.5184, 0.7987, 0.6426], ["N", 0.1497, 0.3834, 0.4731]]}, "structure_after_r2scan": {"lattice_angstrom": [[10.924, 0.22, -0.22], [0.22, 11.525, 0.066], [-0.22, 0.066, 11.16]], "sites_fractional": [["O", 0.5386, 0.11, 0.3577], ["Hf", 0.9872, 0.2464, 0.8844], ["O", 0.3845, 0.5685, 0.6861], ["O", 0.6062, 0.4207, 0.683], ["Hf", 0.4763, 0.2052, 0.5218], ["Hf", 0.31, 0.1698, 0.8506], ["Hf", 0.9134, 0.2494, 0.235], ["Hf", 0.6878, 0.0468, 0.1059], ["Hf", 0.2225, 0.8903, 0.5514], ["Hf", 0.7695, 0.478, 0.7773], ["O", 0.2285, 0.5826, 0.1005], ["N", 0.4187, 0.4058, 0.5165], ["O", 0.8443, 0.4429, 0.6074], ["O", 0.5975, 0.841, 0.3903], ["O", 0.7361, 0.5238, 0.3898], ["O", 0.9914, 0.4127, 0.1943], ["O", 0.4206, 0.3392, 0.8969], ["Hf", 0.6371, 0.5096, 0.2307], ["O", 0.0192, 0.2441, 0.6712], ["O", 0.1706, 0.2838, 0.9082], ["O", 0.1801, 0.0556, 0.8193], ["N", 0.5907, 0.2209, 0.0967], ["O", 0.103, 0.7239, 0.2721], ["Hf", 0.0835, 0.9655, 0.944], ["O", 0.3489, 0.1144, 0.0182], ["N", 0.0839, 0.1839, 0.2604], ["O", 0.678, 0.8934, 0.7454], ["O", 0.5751, 0.0683, 0.5921], ["N", 0.8544, 0.815, 0.2998], ["N", 0.9752, 0.6165, 0.0708], ["N", 0.6971, 0.4532, 0.9498], ["O", 0.6996, 0.0905, 0.9277], ["Hf", 0.4233, 0.3972, 0.7212], ["Hf", 0.6997, 0.7285, 0.6707], ["Hf", 0.1805, 0.0854, 0.3743], ["Hf", 0.3672, 0.6238, 0.2103], ["O", 0.9656, 0.8705, 0.8388], ["N", 0.2876, 0.3307, 0.1609], ["O", 0.9266, 0.0821, 0.8454], ["Hf", 0.2083, 0.1765, 0.1232], ["O", 0.6098, 0.6348, 0.5396], ["Hf", 0.6357, 0.2407, 0.2812], ["Hf", 0.4482, 0.354, 0.085], ["O", 0.2433, 0.8951, 0.0239], ["N", 0.363, 0.7927, 0.2664], ["O", 0.8423, 0.0884, 0.5709], ["O", 0.3147, 0.8779, 0.7167], ["Hf", 0.8367, 0.2544, 0.5909], ["Ca", 0.7402, 0.9926, 0.4324], ["O", 0.9025, 0.3027, 0.4238], ["Hf", 0.4159, 0.9367, 0.9967], ["Hf", 0.5953, 0.4586, 0.5014], ["Hf", 0.2402, 0.5379, 0.5473], ["N", 0.5066, 0.3805, 0.283], ["O", 0.7804, 0.8942, 0.0259], ["Hf", 0.0002, 0.7691, 0.4241], ["Hf", 0.4529, 0.9611, 0.2943], ["O", 0.463, 0.7664, 0.9319], ["Hf", 0.3118, 0.3634, 0.3445], ["N", 0.1224, 0.913, 0.382], ["N", 0.8713, 0.2708, 0.0343], ["Hf", 0.9603, 0.4694, 0.4692], ["Hf", 0.368, 0.717, 0.7769], ["O", 0.3953, 0.9268, 0.4842], ["N", 0.825, 0.7568, 0.5351], ["N", 0.5393, 0.955, 0.1347], ["Hf", 0.7075, 0.2704, 0.9516], ["Hf", 0.1903, 0.2649, 0.5902], ["O", 0.5192, 0.6133, 0.3382], ["O", 0.0661, 0.6018, 0.5574], ["Ca", 0.0116, 0.0281, 0.6699], ["O", 0.2885, 0.7165, 0.5236], ["O", 0.2285, 0.415, 0.6903], ["Hf", 0.7368, 0.7093, 0.387], ["Hf", 0.0853, 0.5619, 0.2092], ["Hf", 0.1856, 0.8669, 0.2128], ["Ca", 0.0177, 0.7072, 0.7308], ["Hf", 0.4938, 0.9549, 0.6845], ["Hf", 0.8844, 0.7689, 0.1275], ["N", 0.2843, 0.0319, 0.2338], ["N", 0.3738, 0.22, 0.6804], ["N", 0.78, 0.1181, 0.2525], ["O", 0.8357, 0.6374, 0.763], ["Hf", 0.6032, 0.619, 0.9802], ["O", 0.2087, 0.6662, 0.821], ["N", 0.4886, 0.5357, 0.0885], ["Hf", 0.8671, 0.4728, 0.0569], ["N", 0.7291, 0.6329, 0.1225], ["N", 0.3082, 0.207, 0.4361], ["O", 0.2709, 0.545, 0.3415], ["O", 0.1723, 0.0717, 0.5635], ["Ca", 0.1591, 0.4987, 0.9194], ["O", 0.9488, 0.4379, 0.887], ["O", 0.7963, 0.2844, 0.7825], ["O", 0.0585, 0.8416, 0.5945], ["O", 0.754, 0.374, 0.2138], ["Hf", 0.4608, 0.7438, 0.4604], ["O", 0.0671, 0.1203, 0.02], ["O", 0.0254, 0.882, 0.0978], ["Hf", 0.8005, 0.9589, 0.8612], ["O", 0.9525, 0.5966, 0.3502], ["O", 0.4544, 0.0219, 0.8439], ["O", 0.6567, 0.2831, 0.487], ["O", 0.6153, 0.6245, 0.7987], ["O", 0.5079, 0.7852, 0.6439], ["N", 0.1438, 0.3964, 0.4629]]}, "run_times": ["r²SCAN and HSE06 on the channel's crystal in our DFT code (8 atoms): 8 s on 16 vCPUs (Intel Xeon).", "melt, quench and vibrations of the glass with PET-MAD, 6 runs (106 atoms): 1,620 to 2,416 s each on 4 vCPUs (AMD EPYC).", "r²SCAN relaxation of the glass in our DFT code, 6 runs (106 atoms): 438 to 1,194 s each on 16 vCPUs (Intel Xeon).", "levels of the glass in our DFT code, once with HSE06 and twice with dielectric-dependent PBE0, 6 runs (106 atoms): 785 to 1,498 s each on 16 vCPUs (Intel Xeon).", "melt and quench of the insulator on the channel with PET-MAD, 10 runs (279 atoms): 1,269 to 1,679 s each on 16 vCPUs (AMD EPYC, Intel Xeon).", "r²SCAN relaxation of the stack in our DFT code, 10 runs (375 atoms): 412 to 892 s each on 16 vCPUs (Intel Xeon)."]}